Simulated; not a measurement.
{"formula": "VAsO2Br", "space_group": "P2_1/m", "property": "electric field gradients and quadrupole couplings", "method": {"name": "r²SCAN+U (U = 1 eV on V)", "program": "dft", "known_error": "In our tests on 74 crystals, none a known magnet or with a U, 83 quadrupole couplings lay typically 10% from the measured ones, but small ones can be far off, and in four salts with nearly degenerate d orbitals Fe's Mössbauer splittings were mostly 1.6 to 3 times too large."}, "notes": ["The gradients are for atoms at rest. Vzz is the tensor's principal value of largest size. A coupling is the size of eQVzz/h, for the isotope's tabulated quadrupole moment Q (Stone, IAEA, INDC(NDS)-0833, 2021). A site's number counts its element's sites in the structure's order.", "The gradients are those of the magnetic state, whose order, uneven filling of the orbitals or slight distortion can give a site a gradient or an asymmetry that the structure's symmetry forbids. Where it makes a site's atoms differ, the largest is given. An NQR line leaves out the hyperfine field of that order, which would split it.", "The remaining notes are on the crystal's structure and ground state.", "In our tests on oxides, the gap in r²SCAN with a U missed measured ones by 0.5 eV on average, and was about as often too wide as too narrow.", "r²SCAN+U can choose the wrong magnetic order, or give one to a crystal that really has none."], "caution": "Some of these results are doubtful; see the notes after them.", "structure": {"cell": {"a": 6.218, "b": 3.791, "c": 7.213, "beta": 104.9}, "sites": [["V", "2e", 0.1977, 0.25, 0.4738], ["As", "2e", 0.138, 0.25, 0.9045], ["O", "2e", 0.9538, 0.25, 0.0721], ["O", "2e", 0.9689, 0.25, 0.6555], ["Br", "2e", 0.5446, 0.25, 0.3085]], "relaxed_in": "r²SCAN+U (U = 1 eV on V)", "starting_structure": "a calculated one from the Open Quantum Materials Database"}, "values": {"sites": {"V": {"Vzz_1e21_V_per_m2": 1.22, "asymmetry": 0.73, "isotope": "51V", "quadrupole_coupling_size_MHz": 1.54, "highest_NQR_line_MHz": 0.31}, "As": {"Vzz_1e21_V_per_m2": -23.7, "asymmetry": 0.48, "isotope": "75As", "quadrupole_coupling_size_MHz": 178, "highest_NQR_line_MHz": 92.5}, "O1": {"Vzz_1e21_V_per_m2": -8.97, "asymmetry": 0.38, "isotope": "17O", "quadrupole_coupling_size_MHz": 5.56, "highest_NQR_line_MHz": 1.62}, "O2": {"Vzz_1e21_V_per_m2": 7.92, "asymmetry": 0.05, "isotope": "17O", "quadrupole_coupling_size_MHz": 4.91, "highest_NQR_line_MHz": 1.47}, "Br": {"Vzz_1e21_V_per_m2": -8.56, "asymmetry": 0.87, "Vzz_axis": "along c", "isotope": "79Br", "quadrupole_coupling_size_MHz": 63.9, "highest_NQR_line_MHz": 35.8}}}, "ground_state": {"method": "r²SCAN+U", "program": "dft", "energy_above_hull_meV_per_atom": 241, "magnetic_order": "antiferromagnetic"}, "notes_on_the_results": {"notes": ["By Löwdin's projections, Br's p orbital along the axis of Vzz holds 1.86 electrons, and the two across it 1.81 each on average. These counts move charge from anions to cations, so they compare only between sites with like neighbours, and to about 0.03 electron. In our tests an imbalance of under 0.2 electron followed the gradient poorly.", "Where the asymmetry is near 1, Vzz's sign and axis say little."]}, "run_times": {"this_property": ["r²SCAN+U single point with electric field gradients (20 atoms, 120 k-points, spin-polarised): 23 s on 16 vCPUs (Intel Xeon).", "r²SCAN+U single point (20 atoms, 120 k-points, spin-polarised): 34 s on 16 vCPUs (Intel Xeon).", "Together these used 15 vCPU-minutes."]}}